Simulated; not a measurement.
{"material": "Sm on 3C-SiC(110)", "family": "contacts to silicon carbide", "design": {"semiconductor": "3C-SiC", "face": "(110)", "contact": "Sm"}, "name": "Sm on 3C-SiC(110)", "semiconductor": "3C-SiC", "semiconductor_face": "(110)", "contact": "Sm", "contact_structure": "double hcp", "contact_space_group": "P6_3/mmc", "spin": "none, so any magnetic order is left out", "terminating_element": null, "segregated_element": null, "method": "Periodic cells of alternating semiconductor and contact, each with two interfaces and its own orientation of the contact, which takes the strain. The learned potential PET-MAD chose each cell's endings and arrangement. Our DFT code then relaxed all but the semiconductor's middle in r²SCAN (PAW, 480 eV). A barrier joins r²SCAN's Fermi level to the bulk's HSE06 band edges through the electrostatic potential in that middle, with spin–orbit coupling in the valence edge. It and the interface energy are means of the cell's two interfaces. The interface energy is against the bulk semiconductor and the strained contact, whose strain energy is the learned potential's, at the chemical potentials given, which are in the middle of any range that is left free, and against the pure element for any added atoms. That with no reservoir has each cell at the potentials that favour it least, of those that the two crystals allow. A relaxation has settled once its forces are under 0.12 eV/Å and the next step promises under 0.03 eV, or once they are under 0.35 eV/Å and two steps have gained under 0.03 eV.", "check_against_measurements": {"summary": "This method failed its comparison with measurements on such contacts. Against 8 published barriers of cleanly laid or reacted contacts on bare 6H-SiC, it was 0.39 eV off (root mean square), and 0.18 eV too high on average. Seven more, on oxygen-covered 3C-SiC, were 0.71 eV too low. Over all 15, the difference between two contacts was 0.51 eV off, which is worse than the 0.41 eV of predicting none, and had the right sign in only 12 of 23 pairs that differ by 0.2 eV or more. Most compounds, and interface energies, are unchecked. The calculated gaps are 0.11 to 0.14 eV under the measured ones in Hara's thesis (Kyoto University). So these values are this method's, and aren't known to be a real contact's.", "properties": {}}, "known_limit": "Where our DFT code holds a lanthanide's 4f shell in the core, it uses pslibrary's PAW files with an added f projector. That projector was set by agreement with VASP, so a repeat in VASP isn't wholly independent.", "notes": ["with one cell, the barrier is that of the arrangement found, and another search could give a different one", "the 4f electrons of Sm are held in the core, as for a trivalent atom", "every interface is clean and at 0 K; the search lets the outer 3 to 4 Å of each crystal mix, which for a reactive metal can take up most or all of the contact, as that may be only 11 Å thick", "the search is short and can miss the lowest arrangement, and the barriers have no image lowering or band bending", "the k-mesh is shifted to leave out the zone's centre, so states at a band's very edge aren't sampled; a negative barrier means that the Fermi level lies in the band, and its size is rough", "VASP supplied the band edges' small steps from the k-mesh to the true extrema, and the spin–orbit shift", "the learned potential was given Y in place of Sm"], "electron_barrier_eV": 0.81, "hole_barrier_eV": 1.41, "hse06_band_gap_eV": 2.22, "interface_energy_J_per_m2": 1.16, "interface_energy_with_no_reservoir_J_per_m2": 1.16, "values_are": "means over the cells", "cells_without_a_result": 0, "barrier_standard_error_eV": 0.27, "barrier_standard_error_is": "from the 0.27 eV by which such a contact's cells usually scatter", "chemical_potentials_against_the_elements_eV": {"Si": -0.36, "C": -0.36, "Sm": 0.0}, "cells": [{"contact_face": "(0001)", "contact_strains_percent": [-2.7, -4.6], "area_angstrom2": 53.6, "formula": "C56Si56Sm40", "electron_barrier_eV": 0.81, "hole_barrier_eV": 1.41, "interface_energy_J_per_m2": 1.16, "k_mesh": [6, 4, 1], "largest_force_eV_per_angstrom": 0.092, "relaxation_settled": true, "thickest_mixed_layer_angstrom": 0.0, "contact_atoms": 40, "contact_atoms_over_3.6_angstrom_from_the_semiconductors": 30, "structure_from_the_learned_potential": {"lattice_angstrom": [[-6.157, 0.0, 0.0], [-3.079, -8.707, 0.0], [0.482, 0.92, 45.248]], "species": ["Sm", "Sm", "Sm", "Sm", "Sm", "Sm", "Sm", "Sm", "Sm", "Sm", "C", "C", "C", "Si", "Si", "Si", "Si", "C", "Si", "Si", "Si", "C", "C", "C", "C", "Si", "Si", "C", "Si", "C", "Si", "C", "Si", "C", "Si", "C", "Si", "C", "Si", "C", "Si", "C", "Si", "C", "Si", "C", "Si", "C", "Si", "C", "Si", "C", "Si", "C", "Si", "C", "Si", "C", "Si", "C", "Si", "C", "Si", "C", "Si", "C", "Si", "C", "Si", "C", "Si", "C", "Si", "C", "Si", "C", "Si", "C", "Si", "C", "Si", "C", "Si", "C", "Si", "C", "Si", "C", "Si", "C", "Si", "Si", "C", "C", "C", "C", "Si", "Si", "C", "C", "Si", "Si", "Si", "Si", "C", "C", "Si", "Si", "C", "C", "C", "C", "Si", "Si", "C", "C", "Si", "Si", "Si", "Si", "C", "C", "Sm", "Sm", "Sm", "Sm", "Sm", "Sm", "Sm", "Sm", "Sm", "Sm", "Sm", "Sm", "Sm", "Sm", "Sm", "Sm", "Sm", "Sm", "Sm", "Sm", "Sm", "Sm", "Sm", "Sm", "Sm", "Sm", "Sm", "Sm", "Sm", "Sm"], "cartesian_positions_angstrom": [[-2.006, -4.12, -13.733], [-8.138, -7.644, -13.698], [-2.005, -0.595, -13.685], [-5.115, -2.382, -13.624], [-5.135, -5.849, -13.619], [-3.051, -5.864, -10.839], [-3.049, -2.389, -10.834], [-6.162, -0.48, -10.543], [-6.156, -7.677, -10.554], [-6.137, -4.037, -10.416], [-3.079, -1.037, -8.587], [-3.081, -5.383, -8.504], [-6.162, -5.518, -8.5], [-4.641, -2.094, -8.421], [-4.576, -6.5, -8.417], [-1.514, -2.097, -8.416], [-7.742, -6.503, -8.411], [-6.158, -1.065, -8.347], [-6.157, -8.708, -6.995], [-6.159, -4.384, -6.979], [-3.079, -4.35, -6.971], [-4.624, -3.281, -6.943], [-1.535, -3.281, -6.939], [-4.611, -7.626, -6.908], [-7.704, -7.628, -6.906], [-3.079, -8.701, -6.889], [-7.694, -6.523, -5.382], [-6.157, -1.092, -5.364], [-4.619, -6.523, -5.383], [-3.079, -1.089, -5.418], [-4.62, -2.18, -5.394], [-6.157, -5.436, -5.398], [-1.538, -2.18, -5.393], [-3.078, -5.434, -5.4], [-6.157, -4.354, -3.848], [-7.696, -7.619, -3.848], [-3.079, -4.354, -3.848], [-4.618, -7.619, -3.848], [-3.079, 0.0, -3.848], [-4.618, -3.265, -3.848], [0.0, 0.0, -3.848], [-1.539, -3.265, -3.848], [-4.618, -2.177, -2.309], [-6.157, -5.442, -2.309], [-1.539, -2.177, -2.309], [-3.079, -5.442, -2.309], [-4.618, -6.531, -2.309], [-3.079, -1.088, -2.309], [-7.696, -6.531, -2.309], [-6.157, -1.088, -2.309], [-3.079, 0.0, -0.77], [-4.618, -3.265, -0.77], [0.0, 0.0, -0.77], [-1.539, -3.265, -0.77], [-3.079, -4.354, -0.77], [-4.618, -7.619, -0.77], [-6.157, -4.354, -0.77], [-7.696, -7.619, -0.77], [-4.618, -6.531, 0.77], [-3.079, -1.088, 0.77], [-7.696, -6.531, 0.77], [-6.157, -1.088, 0.77], [-1.539, -2.177, 0.77], [-3.079, -5.442, 0.77], [-4.618, -2.177, 0.77], [-6.157, -5.442, 0.77], [-3.079, -4.354, 2.309], [-4.618, -7.619, 2.309], [-6.157, -4.354, 2.309], [-7.696, -7.619, 2.309], [0.0, 0.0, 2.309], [-1.539, -3.265, 2.309], [-3.079, 0.0, 2.309], [-4.618, -3.265, 2.309], [-1.539, -2.177, 3.848], [-3.079, -5.442, 3.848], [-4.618, -2.177, 3.848], [-6.157, -5.442, 3.848], [-7.696, -6.531, 3.848], [-6.157, -1.088, 3.848], [-4.618, -6.531, 3.848], [-3.079, -1.088, 3.848], [0.001, -0.001, 5.39], [-1.539, -3.268, 5.383], [-3.079, -0.001, 5.391], [-4.618, -3.264, 5.396], [-6.155, -4.354, 5.391], [-7.696, -7.619, 5.385], [-3.08, -4.354, 5.39], [-4.618, -7.621, 5.394], [-7.696, -6.531, 6.926], [-1.539, -2.182, 6.925], [-6.159, -1.091, 6.928], [-6.155, -5.444, 6.928], [-3.077, -1.091, 6.928], [-3.08, -5.444, 6.928], [-4.618, -2.178, 6.946], [-4.618, -6.535, 6.944], [-7.696, -7.623, 8.455], [-1.539, -3.268, 8.457], [-3.077, -8.71, 8.47], [-6.159, -4.357, 8.47], [-3.076, -4.356, 8.469], [-6.158, -8.709, 8.47], [-4.618, -3.268, 8.498], [-4.618, -7.618, 8.499], [-7.698, -6.55, 10.006], [-1.539, -2.175, 10.005], [-6.159, -1.104, 10.004], [-3.07, -5.459, 10.005], [-3.076, -1.103, 10.005], [-6.165, -5.462, 10.007], [-4.617, -6.527, 10.072], [-4.619, -2.199, 10.08], [-7.697, -7.664, 11.486], [-1.537, -3.227, 11.489], [-6.135, -8.644, 11.493], [-3.096, -8.65, 11.493], [-3.033, -4.306, 11.496], [-6.197, -4.307, 11.497], [-4.618, -7.548, 11.641], [-4.618, -3.289, 11.648], [-4.601, -1.469, 13.477], [-7.674, -6.546, 13.526], [-1.523, -3.181, 13.799], [-4.596, -4.976, 13.829], [-4.589, -8.434, 13.957], [-6.688, -8.432, 16.687], [-3.601, -3.164, 16.726], [-6.658, -4.99, 16.733], [-6.616, -1.504, 16.785], [-3.556, -6.661, 16.79], [-4.625, -8.43, 19.689], [-7.687, -6.696, 19.697], [-4.622, -4.932, 19.704], [-1.54, -3.217, 19.692], [-4.613, -1.454, 19.699], [-3.577, -6.692, 22.647], [-6.656, -4.947, 22.653], [-3.574, -3.207, 22.653], [-6.656, -1.466, 22.648], [-6.652, -8.43, 22.653], [-4.607, -8.427, 25.647], [-7.688, -6.686, 25.648], [-4.606, -4.943, 25.646], [-1.529, -3.203, 25.654], [-4.607, -1.463, 25.646], [-5.65, -6.667, 28.63], [-2.581, -4.95, 28.643], [-5.643, -3.198, 28.649], [-2.583, -1.445, 28.637], [-8.727, -8.437, 28.638]]}, "structure_relaxed_in_r2scan": {"lattice_angstrom": [[-6.157, 0.0, 0.0], [-3.079, -8.707, 0.0], [0.417, 0.958, 45.579]], "species": ["Sm", "Sm", "Sm", "Sm", "Sm", "Sm", "Sm", "Sm", "Sm", "Sm", "C", "C", "C", "Si", "Si", "Si", "Si", "C", "Si", "Si", "Si", "C", "C", "C", "C", "Si", "Si", "C", "Si", "C", "Si", "C", "Si", "C", "Si", "C", "Si", "C", "Si", "C", "Si", "C", "Si", "C", "Si", "C", "Si", "C", "Si", "C", "Si", "C", "Si", "C", "Si", "C", "Si", "C", "Si", "C", "Si", "C", "Si", "C", "Si", "C", "Si", "C", "Si", "C", "Si", "C", "Si", "C", "Si", "C", "Si", "C", "Si", "C", "Si", "C", "Si", "C", "Si", "C", "Si", "C", "Si", "C", "Si", "Si", "C", "C", "C", "C", "Si", "Si", "C", "C", "Si", "Si", "Si", "Si", "C", "C", "Si", "Si", "C", "C", "C", "C", "Si", "Si", "C", "C", "Si", "Si", "Si", "Si", "C", "C", "Sm", "Sm", "Sm", "Sm", "Sm", "Sm", "Sm", "Sm", "Sm", "Sm", "Sm", "Sm", "Sm", "Sm", "Sm", "Sm", "Sm", "Sm", "Sm", "Sm", "Sm", "Sm", "Sm", "Sm", "Sm", "Sm", "Sm", "Sm", "Sm", "Sm"], "cartesian_positions_angstrom": [[-1.919, -4.135, -13.89], [-8.105, -7.687, -13.868], [-1.965, -0.631, -13.794], [-5.063, -2.433, -13.877], [-5.136, -5.896, -13.747], [-3.032, -5.907, -10.895], [-3.066, -2.479, -10.867], [-6.193, -0.607, -10.622], [-6.162, -7.732, -10.461], [-6.116, -4.079, -10.468], [-3.069, -1.053, -8.58], [-3.079, -5.371, -8.513], [-6.158, -5.56, -8.507], [-4.646, -2.08, -8.435], [-4.559, -6.495, -8.39], [-1.501, -2.082, -8.422], [-7.756, -6.505, -8.39], [-6.152, -1.023, -8.346], [-6.154, -8.715, -6.98], [-6.156, -4.391, -6.978], [-3.078, -4.337, -6.97], [-4.628, -3.278, -6.955], [-1.526, -3.281, -6.951], [-4.611, -7.625, -6.896], [-7.699, -7.627, -6.892], [-3.076, -8.687, -6.874], [-7.693, -6.522, -5.378], [-6.158, -1.094, -5.361], [-4.619, -6.521, -5.378], [-3.079, -1.096, -5.416], [-4.624, -2.184, -5.394], [-6.156, -5.435, -5.397], [-1.534, -2.183, -5.392], [-3.078, -5.43, -5.402], [-6.157, -4.354, -3.848], [-7.696, -7.619, -3.848], [-3.079, -4.354, -3.848], [-4.618, -7.619, -3.848], [-3.079, 0.0, -3.848], [-4.618, -3.265, -3.848], [0.0, 0.0, -3.848], [-1.539, -3.265, -3.848], [-4.618, -2.177, -2.309], [-6.157, -5.442, -2.309], [-1.539, -2.177, -2.309], [-3.079, -5.442, -2.309], [-4.618, -6.531, -2.309], [-3.079, -1.088, -2.309], [-7.696, -6.531, -2.309], [-6.157, -1.088, -2.309], [-3.079, 0.0, -0.77], [-4.618, -3.265, -0.77], [0.0, 0.0, -0.77], [-1.539, -3.265, -0.77], [-3.079, -4.354, -0.77], [-4.618, -7.619, -0.77], [-6.157, -4.354, -0.77], [-7.696, -7.619, -0.77], [-4.618, -6.531, 0.77], [-3.079, -1.088, 0.77], [-7.696, -6.531, 0.77], [-6.157, -1.088, 0.77], [-1.539, -2.177, 0.77], [-3.079, -5.442, 0.77], [-4.618, -2.177, 0.77], [-6.157, -5.442, 0.77], [-3.079, -4.354, 2.309], [-4.618, -7.619, 2.309], [-6.157, -4.354, 2.309], [-7.696, -7.619, 2.309], [0.0, 0.0, 2.309], [-1.539, -3.265, 2.309], [-3.079, 0.0, 2.309], [-4.618, -3.265, 2.309], [-1.539, -2.177, 3.848], [-3.079, -5.442, 3.848], [-4.618, -2.177, 3.848], [-6.157, -5.442, 3.848], [-7.696, -6.531, 3.848], [-6.157, -1.088, 3.848], [-4.618, -6.531, 3.848], [-3.079, -1.088, 3.848], [-0.0, -0.001, 5.388], [-1.541, -3.265, 5.383], [-3.079, 0.002, 5.388], [-4.615, -3.263, 5.399], [-6.156, -4.353, 5.389], [-7.698, -7.616, 5.392], [-3.079, -4.358, 5.392], [-4.617, -7.615, 5.397], [-7.694, -6.527, 6.934], [-1.54, -2.175, 6.917], [-6.157, -1.084, 6.931], [-6.156, -5.435, 6.935], [-3.08, -1.085, 6.93], [-3.081, -5.444, 6.936], [-4.619, -2.177, 6.947], [-4.621, -6.532, 6.945], [-7.698, -7.614, 8.477], [-1.54, -3.257, 8.447], [-3.076, -8.703, 8.47], [-6.164, -4.352, 8.478], [-3.071, -4.354, 8.473], [-6.16, -8.701, 8.467], [-4.617, -3.264, 8.508], [-4.618, -7.611, 8.501], [-7.695, -6.564, 10.048], [-1.538, -2.151, 9.974], [-6.161, -1.088, 10.003], [-3.063, -5.457, 10.019], [-3.073, -1.085, 10.006], [-6.169, -5.455, 10.022], [-4.618, -6.51, 10.063], [-4.616, -2.187, 10.077], [-7.698, -7.705, 11.577], [-1.535, -3.206, 11.442], [-6.099, -8.634, 11.492], [-3.137, -8.642, 11.494], [-3.026, -4.284, 11.496], [-6.199, -4.285, 11.51], [-4.618, -7.507, 11.646], [-4.61, -3.274, 11.658], [-4.62, -1.336, 13.456], [-7.647, -6.378, 13.611], [-1.56, -2.909, 13.735], [-4.59, -4.871, 13.862], [-4.576, -8.283, 14.039], [-6.708, -8.363, 16.807], [-3.518, -3.081, 16.826], [-6.571, -4.888, 16.897], [-6.567, -1.433, 16.943], [-3.474, -6.544, 16.916], [-4.632, -8.38, 19.767], [-7.651, -6.678, 19.793], [-4.625, -4.852, 19.899], [-1.565, -3.196, 19.801], [-4.608, -1.412, 19.835], [-3.516, -6.643, 22.805], [-6.619, -4.905, 22.866], [-3.518, -3.144, 22.859], [-6.628, -1.419, 22.843], [-6.596, -8.369, 22.858], [-4.622, -8.434, 25.769], [-7.718, -6.701, 25.79], [-4.623, -4.952, 25.798], [-1.548, -3.208, 25.819], [-4.625, -1.476, 25.78], [-5.74, -6.707, 28.765], [-2.666, -4.983, 28.802], [-5.695, -3.27, 28.776], [-2.656, -1.467, 28.744], [-8.837, -8.483, 28.79]]}}], "run_times": ["structure search with the learned potential PET-MAD (152 atoms): 733 s on 16 vCPUs (AMD EPYC).", "r²SCAN relaxation in our DFT code (152 atoms): 213 s on 16 vCPUs (AMD EPYC).", "r²SCAN single point in our DFT code (152 atoms): 603 s on 16 vCPUs (AMD EPYC)."]}